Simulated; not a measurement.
{"formula": "Mg3(PO4)2", "space_group": "P2_1/c", "property": "Seebeck coefficient against doping and temperature", "of": {"carriers": "holes"}, "method": {"name": "Boltzmann equation at a constant relaxation time, on r²SCAN's bands with spin–orbit coupling", "program": "The DFT code and BoltzTraP2 26.3.1", "known_error": "In our only tests with gaps over 1 eV in r²SCAN, on three oxides and TiCoSb, whose gaps reach 2.2 eV, it fell short of all 14 measured coefficients, typically by a third. Our checks add no k-points between the lines that a note describes, so a value can occasionally be off by several times what they show, above all where many bands cross near an edge, as in a supercell."}, "notes": ["Each mass is that of one parabolic band with as many holes and the same conductivity or Seebeck coefficient.", "While one sign of carrier conducts, the coefficient depends on how the relaxation time changes with energy, and not on its length. The second set of values has scattering in proportion to the density of states, which in doped crystals missed measurements by more, nearly always falling short, and sometimes had the wrong sign.", "Doping only moves the Fermi level in the static crystal's bands, which is crude at 10²¹ per cm³. Phonon drag and polarons are left out, and whether the crystal can be so doped or so heated isn't calculated.", "The remaining notes are on the crystal's structure and ground state.", "The gap in r²SCAN is typically 20 to 30% too narrow, by our tests."], "caution": "Some of these results are doubtful; see the notes after them.", "values": {"net_doping_per_cm3": [1e+18, 1e+19, 1e+20, 1e+21], "seebeck_coefficient_microvolt_per_K": {"300 K": [780, 581, 383, 188], "600 K": [837, 639, 440, 242], "900 K": [864, 666, 467, 268]}, "seebeck_coefficient_with_scattering_by_density_of_states_microvolt_per_K": {"300 K": [760, 561, 363, 169], "600 K": [816, 618, 419, 221], "900 K": [846, 648, 449, 250]}, "seebeck_coefficient_by_axis_microvolt_per_K": {"best conducting": {"300 K": [784, 586, 388, 191], "600 K": [836, 637, 439, 240], "900 K": [858, 660, 461, 261]}, "second": {"300 K": [741, 542, 345, 155], "600 K": [846, 647, 450, 258], "900 K": [903, 704, 506, 311]}, "third": {"300 K": [770, 571, 374, 184], "600 K": [857, 659, 461, 266], "900 K": [906, 708, 509, 313]}}, "conductivity_over_relaxation_time_1e18_per_ohm_m_s": {"300 K": [0.0041, 0.041, 0.41, 3.9], "600 K": [0.0031, 0.031, 0.31, 2.9], "900 K": [0.0023, 0.023, 0.23, 2.2]}, "conductivity_over_relaxation_time_by_axis_1e18_per_ohm_m_s": {"best conducting": {"300 K": [0.011, 0.11, 1.1, 10], "600 K": [0.0082, 0.082, 0.81, 7.8], "900 K": [0.0061, 0.061, 0.6, 5.8]}, "second": {"300 K": [0.0011, 0.011, 0.1, 0.85], "600 K": [0.00069, 0.0069, 0.069, 0.64], "900 K": [0.00059, 0.0059, 0.058, 0.57]}, "third": {"300 K": [0.00051, 0.0051, 0.05, 0.45], "600 K": [0.00039, 0.0039, 0.039, 0.38], "900 K": [0.00034, 0.0034, 0.034, 0.33]}}, "fermi_level_below_the_valence_band_top_eV": {"300 K": [-0.18, -0.12, -0.06, 0.01], "600 K": [-0.41, -0.29, -0.17, -0.05], "900 K": [-0.66, -0.48, -0.3, -0.12]}, "conductivity_mass_in_electron_masses": {"300 K": [6.8, 6.8, 6.9, 7.3], "600 K": [9.1, 9.2, 9.2, 9.6], "900 K": [12, 12, 12, 13]}, "seebeck_mass_in_electron_masses": {"300 K": [9.2, 9.2, 9.1, 8.6], "600 K": [7.2, 7.2, 7.1, 6.9], "900 K": [5.9, 5.9, 5.9, 5.7]}, "highest_power_factor_over_relaxation_time_1e10_W_per_m_K2_s": {"300 K": 14, "600 K": 17, "900 K": 16}, "doping_at_that_power_factor_per_cm3": {"300 K": 1e+21, "600 K": 1e+21, "900 K": 1e+21}, "seebeck_coefficient_at_that_power_factor_microvolt_per_K": {"300 K": 188, "600 K": 242, "900 K": 268}, "gap_of_these_bands_eV": 5.94}, "structure": {"cell": {"a": 5.085, "b": 8.208, "c": 8.847, "beta": 120.93}, "sites": [["Mg", "2a", 0, 0, 0], ["Mg", "4e", 0.0119, 0.1435, 0.6077], ["P", "4e", 0.3364, 0.6952, 0.3011], ["O", "4e", 0.1825, 0.6354, 0.7395], ["O", "4e", 0.1922, 0.5753, 0.145], ["O", "4e", 0.26, 0.6449, 0.4417], ["O", "4e", 0.3172, 0.1988, 0.1233]], "relaxed_in": "r²SCAN", "starting_structure": "a measured one from the Crystallography Open Database"}, "ground_state": {"method": "r²SCAN", "program": "dft", "energy_above_hull_meV_per_atom": 0, "magnetic_order": "none"}, "notes_on_the_results": {"notes": ["The holes are so heavy that they may hop rather than move in bands, which the calculation assumes.", "The bands have a gap of 5.94 eV, against a gap of 5.94 eV without spin–orbit coupling.", "Within 0.3 eV of their top, the valence bands have maxima at the zone-boundary point k = (0, 0, 0.5) (one valley, shared by 2 bands), at Γ (one valley, 0.07 eV lower), at the zone-boundary point k = (0, 0.5, 0.5) (one valley, 0.10 eV lower) and at Γ (one valley, 0.24 eV lower). Here k is in the reciprocal axes of the conventional cell. Valleys with a barrier of under 15 meV between them count as one. Where two bands cross, the interpolation can make the crossing look like a valley.", "The sums count the calculated bands' states within 1.2 eV of the band edges, with BoltzTraP2's limit on the Fermi function's argument (fd._FD_XMAX) set to 60. For the second set, our script finds the mean squared velocity at each energy in bins of 0.005 meV, on up to eight randomly shifted k-meshes.", "BoltzTraP2 interpolated the bands from 521 k-points that symmetry leaves distinct, and misses further points near the edges by about 1 meV. The crystal's lattice planes lie up to 8.2 Å apart, so each k-point near a band edge was put on a line of 16 across the zone, at right angles to those planes. As a check, the sums were repeated with lines of half as many, and with a Fourier series that is smoother from one line to the next, each time with other random shifts. That changes the given tables of Seebeck coefficients and conductivities by 5% or less, with a coefficient's size taken as at least 86 μV/K and at most 500.", "The values without an axis are for grains of all orientations side by side. In so low a symmetry the axes are the conductivity's principal ones, which are found anew at each doping and temperature. It can conduct under 5% as well along the third as it does at best, so the coefficient there is of little use.", "The highest power factor is sought among the dopings of 10¹⁷ to 10²¹ per cm³ that give the coefficient the carriers' own sign, and leave the Fermi level within 0.5 eV of the gap. At 300, 600 and 900 K it is still rising at one of those limits."]}, "run_times": {"this_property": ["r²SCAN+SOC single point with band energies, 5 runs (26 atoms, 36 k-points): from 34 s (bands at 48 k-points) to 3.7 min (bands at 182 k-points) on 16 vCPUs, summing to 8.8 min.", "BoltzTraP2, band interpolation and Boltzmann transport, 3 runs (26 atoms, 14 bands): from 13 s to 21 s (both of those: 521 irreducible k-points) on 4 vCPUs (AMD EPYC), summing to 51 s.", "BoltzTraP2, band interpolation and search for valleys (26 atoms, 14 bands, 163 irreducible k-points): 3 s on 4 vCPUs (Intel Xeon).", "Together these used 2.4 vCPU-hours."]}}